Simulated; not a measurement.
{"formula": "ScZrRuGa", "space_group": "P4mm", "property": "Mössbauer parameters", "of": {"nucleus": "99Ru"}, "method": {"name": "r²SCAN", "program": "dft", "known_error": "In our tests its isomer shifts missed 11 measured ones by 0.06 mm/s on average, of a range of 1.9."}, "notes": ["The parameters are for atoms at rest. Velocities are for the γ ray of 89.4 keV. The coupling is eQVzz, for the excited level's tabulated quadrupole moment Q of +231 mb (Stone, IAEA, INDC(NDS)-0833, 2021).", "The isomer shift is against Ru metal, from the density at the nucleus by a straight line that is fitted to the measured shifts of 11 sites. Four of those are complex ions, which we calculated in salts of our own choice. We haven't compared this nucleus's calculated couplings with measured ones."], "values": {"sites": {"Ru": {"isomer_shift_mm_per_s": -0.04, "quadrupole_coupling_mm_per_s": 0.21, "Vzz_1e21_V_per_m2": 2.75, "asymmetry": 0, "Vzz_axis": "along c"}}}, "structure": {"cell": {"a": 3.274, "c": 6.637}, "sites": [["Sc", "1a", 0, 0, 0], ["Zr", "1a", 0, 0, 0.4742], ["Ru", "1b", 0.5, 0.5, 0.2364], ["Ga", "1b", 0.5, 0.5, 0.7425]], "relaxed_in": "r²SCAN", "starting_structure": "a calculated one from the Alexandria database"}, "ground_state": {"method": "r²SCAN", "program": "dft", "energy_above_hull_meV_per_atom": 49, "magnetic_order": "none"}, "notes_on_the_results": {"notes": ["By Löwdin's projections, Ru's d orbitals hold 7.42 electrons, and dxy + dx²−y² − (dxz + dyz)/2 − dz² is 0.00, with z along the axis of Vzz. These counts move charge from anions to cations, so they compare only between sites with like neighbours, and to about 0.03 electron. A positive imbalance makes Vzz more positive, but uneven p orbitals, which aren't counted, often outweigh it."]}, "run_times": {"this_property": ["r²SCAN single point with electric field gradients (4 atoms, 13,824 k-points): 24 s on 16 vCPUs (AMD EPYC).", "r²SCAN single point with electric field gradients (4 atoms, 5,408 k-points): 40 s on 4 vCPUs (AMD EPYC).", "r²SCAN single point (4 atoms, 2,800 k-points): 30 s on 4 vCPUs (AMD EPYC).", "Together these used 11 vCPU-minutes."]}}